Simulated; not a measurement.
{"step": "N• + H₂ → N–H + H", "site": "a dangling bond on N, backed by three Al", "place": "1.1 Å into the Al₀.₂₅Ga₀.₇₅N from interface 2, the N face, (000-1), of Al₀.₂₅Ga₀.₇₅N under Al₂O₃", "stack": "Al₂O₃ on Al₀.₂₅Ga₀.₇₅N(0001)", "series": ["the step X• + H₂ → X–H + H (X is the site's own atom), at the dangling bonds in a stack of Al₂O₃ on Al₀.₂₅Ga₀.₇₅N(0001)", "X• + H₂ → X–H + H (X is the site's own atom), at the dangling bond that H168 leaves in a stack of Al₂O₃ on Al₀.₂₅Ga₀.₇₅N(0001), and in stacks of the same bonding, by the channel's share of Al"], "model": "The clean cell has 285 atoms and is 11.5 × 11.5 Å in the plane. It repeats 13 Å of Al₀.₂₅Ga₀.₇₅N and 11 Å of amorphous Al₂O₃, with no vacuum. The cell is a periodic stack of 13 Å of Al₀.₂₅Ga₀.₇₅N(0001), at GaN's r²SCAN lattice in the plane, and 11 Å of amorphous Al₂O₃, of about 3.2 g/cm³. The alloy's Al atoms lie at random, while its band edges are those of an ordered crystal. The channel's two faces have 12 N–Al, 10 Ga–O, 4 Al–O, 3 N–H and 1 Ga–H bonds. The film has just enough oxygen to close every shell. The learned potentials NEP89 and PET-MAD melted the film and cooled it over about 110 ps, with restraints that kept the faces' chosen bonds, the layers and a small dipole, and hindered its crystallising. It was chosen from several such quenches for a clean gap and a weak field in the channel, in r²SCAN, as Al₂O₃ on GaN(0001), whose elements were then changed. r²SCAN made and undid 24 defects in it, to let it settle, and relaxed its atoms and its period. A real interface has many local structures, and this is only one model. The disorder of so small a cell leaves a built-in field of about 0.6 V/nm in the film, in HSE06, which shifts its levels with depth. The Al₂O₃ has partly ordered, following the crystal, with its O in five planes, so it is no true glass, though its band edges are taken as the glass's.", "method": "Plane-wave PAW DFT in our DFT code, with waves that fade out about a cutoff of 510 eV and end at 561, the one k-point (¼, ¼, ¼) and 0.01 eV of Gaussian smearing. A model of springs sketched routes for this step, with its possible partners and the sides from which they meet. A learned potential followed those, and proposed 2 routes. The meta-GGA r²SCAN took a single point at each one's top, and relaxed the ends of each, with all atoms free in a fixed lattice. It ran a climbing-image nudged elastic band of five inner images on 1 of them. The screened hybrid HSE06 then relaxed that route's ends and band again. The values in the double range-separated hybrid HISS and the long-range corrected hybrid LC-ωPBE are single points on HSE06's structures. The values in r²SCAN+rVV10 and the GGA RPBE are single points on r²SCAN's structures. The periodic images of each stage's fitted dipole are removed by this study's own model of layered dielectrics. Every functional's start, top and end were solved with a search for lower electronic states. This is one step at one site of one model, and another mechanism can be lower. The energies have no vibrations, tunnelling or temperature.", "known_errors": "Against 10 measured activation energies of H₂'s reaction with dangling bonds and of the H's loss, with zero-point terms, HSE06 was 0.35 eV off on average (16% of their size). That missed our marks, but beat predicting no change between like cases. The others' mean misses were: HISS 0.36 eV (17%), r²SCAN 0.39 eV (18%). At the Si and Ge of a channel, its barriers counted from H₂ in the gas were on average 0.33 eV too low (21%), and its energies to free an H atom 0.48 eV too high (18%). Some of the measured barriers count from H₂ dissolved in the oxide, which could move that first error by 0.1 eV (6%) either way. Those are all in Si, SiGe, SiC or SiO₂, and no other material's, passivant's or step's energy was checked. In 162 cases drawn at random, a wider search from another seed found a top over 0.1 eV lower in r²SCAN for 11, by up to 1.05 eV (65% of its barrier). In 124 cases, VASP's r²SCAN barrier on the same structures differed by 0.01 eV on average (0.9%). A site alone was relaxed once from the clean stack's structure, with no search for lower forms. ", "notes": ["In HSE06 and r²SCAN the start reacted as it relaxed, so it was relaxed again with N6–H286 held apart, at about a learned potential's distance. It is no minimum, and energies that count from it depend on that distance.", "In HSE06 and r²SCAN the start's H₂ is stretched, so it is bound to the site and not free.", "In HSE06 and r²SCAN the H that is given off ends bonded to Al202, and not as a free atom.", "In HSE06 and r²SCAN the program warned that the band's barrier is doubtful.", "In HSE06 and r²SCAN no point of the path is higher than its start, which stands for the top."], "conventions": "The reaction energy is the end's less the start's. Each is this route's own local minimum, with the reactants or the products side by side, and their lowest form can lie well under it. Atoms keep their numbers in the clean stack, but for added ones and the site's own H, which follow those, and z runs across the layers. Each near atom is given in one periodic image, so a bond may cross the cell's edge. An IAO charge is an atom's charge in our DFT code's intrinsic atomic orbitals.", "bonds_in_HSE06": {"broken": ["H286–H287"], "formed": ["N6–H286", "Al202–H287"]}, "barrier_eV": {"HSE06": 0.0, "HISS": 0.0, "LC-ωPBE": 0.0, "r²SCAN": 0.0, "r²SCAN+rVV10": 0.0, "RPBE": 0.0}, "reverse_barrier_eV": {"HSE06": 0.75, "HISS": 0.75, "LC-ωPBE": 0.89, "r²SCAN": 0.66, "r²SCAN+rVV10": 0.66, "RPBE": 0.6}, "reaction_energy_eV": {"HSE06": -0.75, "HISS": -0.75, "LC-ωPBE": -0.89, "r²SCAN": -0.66, "r²SCAN+rVV10": -0.66, "RPBE": -0.6}, "eV over the neutral dangling bond alone and H₂ in the gas": {"start": {"HSE06": 0.6, "HISS": 0.66, "LC-ωPBE": 0.72, "r²SCAN": 0.51, "r²SCAN+rVV10": 0.39, "RPBE": 0.86}, "top": {"HSE06": 0.6, "HISS": 0.66, "LC-ωPBE": 0.72, "r²SCAN": 0.51, "r²SCAN+rVV10": 0.39, "RPBE": 0.86}, "end": {"HSE06": -0.15, "HISS": -0.09, "LC-ωPBE": -0.17, "r²SCAN": -0.15, "r²SCAN+rVV10": -0.28, "RPBE": 0.26}}, "eV over the neutral passivated site alone and a free H atom": {"start": {"HSE06": 0.89, "HISS": 0.98, "LC-ωPBE": 1.11, "r²SCAN": 0.62, "r²SCAN+rVV10": 0.54, "RPBE": 0.85}, "top": {"HSE06": 0.89, "HISS": 0.98, "LC-ωPBE": 1.11, "r²SCAN": 0.62, "r²SCAN+rVV10": 0.54, "RPBE": 0.85}, "end": {"HSE06": 0.14, "HISS": 0.23, "LC-ωPBE": 0.22, "r²SCAN": -0.04, "r²SCAN+rVV10": -0.12, "RPBE": 0.25}}, "reaction_energy_between_the_separated_parts_eV": {"HSE06": -0.29, "HISS": -0.32, "LC-ωPBE": -0.39, "r²SCAN": -0.11, "r²SCAN+rVV10": -0.16, "RPBE": 0.01}, "agreement_of_the_functionals": {"spread_of_the_barrier": "0.00 eV, where HSE06's barrier is 0.00 eV", "all_give_the_reaction_energy_one_sign": true}, "paths": {"HSE06": {"distance_along_it_angstrom": [0.0, 0.29, 0.6, 0.84, 1.13, 1.48, 1.75], "uncorrected_energy_eV": [0.0, -0.19, -0.5, -0.54, -0.59, -0.71, -0.75], "lengths_angstrom": {"N6–H286": [1.64, 1.26, 1.05, 1.04, 1.03, 1.03, 1.02], "Al202–H287": [2.72, 2.71, 2.66, 2.58, 2.33, 2.01, 1.91], "H286–H287": [0.81, 1.01, 1.42, 1.62, 1.73, 1.92, 2.01]}}, "r²SCAN": {"distance_along_it_angstrom": [0.0, 0.29, 0.59, 0.84, 1.19, 1.44, 1.75], "uncorrected_energy_eV": [0.0, -0.17, -0.43, -0.46, -0.52, -0.61, -0.66], "lengths_angstrom": {"N6–H286": [1.64, 1.25, 1.06, 1.04, 1.03, 1.03, 1.03], "Al202–H287": [2.69, 2.69, 2.65, 2.58, 2.27, 2.04, 1.91], "H286–H287": [0.82, 1.03, 1.41, 1.61, 1.76, 1.9, 2.01]}}}, "hydrogen's_vibrations_in_r²SCAN": {"moving_atoms_with_all_others_held": ["H286", "H287"], "harmonic_modes_per_cm": {"start": [410, 491, 552, 869, 1000, 2920], "top": [410, 491, 552, 869, 1000, 2920], "end": [466, 641, 889, 938, 988, 3261], "H₂ in the gas": [4437]}, "zero_point_energy_to_add_eV": {"barrier": {"H": 0.0, "D": 0.0}, "top_over_H₂_in_the_gas": {"H": 0.11, "D": 0.08}, "reverse_barrier": {"H": -0.058, "D": -0.041}, "reaction_energy": {"H": 0.058, "D": 0.041}}}, "electrons_in_HSE06": {"gap of Al₀.₂₅Ga₀.₇₅N, eV": 3.71, "start": {"iao_charges": {"H286": 0.03, "H287": 0.08, "N6": -0.83}, "hirshfeld_spins": {"N6": 0.54, "H287": 0.12, "O219": 0.09}, "localised orbitals over the valence edge of Al₀.₂₅Ga₀.₇₅N": [{"eV": -0.04, "spin": "up", "filling": 1.0, "largest_shares": {"N6": 0.27, "O219": 0.19, "H287": 0.12, "H286": 0.08}}, {"eV": 2.67, "spin": "down", "filling": 0.0, "largest_shares": {"N6": 0.47, "H287": 0.15, "H286": 0.09, "O219": 0.08}}]}, "top": {"iao_charges": {"H286": 0.03, "H287": 0.08, "N6": -0.83}, "hirshfeld_spins": {"N6": 0.54, "H287": 0.12, "O219": 0.09}, "localised orbitals over the valence edge of Al₀.₂₅Ga₀.₇₅N": [{"eV": -0.04, "spin": "up", "filling": 1.0, "largest_shares": {"N6": 0.27, "O219": 0.19, "H287": 0.12, "H286": 0.08}}, {"eV": 2.67, "spin": "down", "filling": 0.0, "largest_shares": {"N6": 0.47, "H287": 0.15, "H286": 0.09, "O219": 0.08}}]}, "end": {"iao_charges": {"H286": 0.3, "H287": 0.02, "N6": -0.97}, "hirshfeld_spins": {"H287": 0.37, "O219": 0.26, "Al202": 0.08, "O249": 0.06}, "localised orbitals over the valence edge of Al₀.₂₅Ga₀.₇₅N": [{"eV": 0.63, "spin": "up", "filling": 1.0, "largest_shares": {"H287": 0.41, "O219": 0.27, "O249": 0.07}}, {"eV": 3.77, "spin": "down", "filling": 0.0, "largest_shares": {"H287": 0.41, "O219": 0.2}}]}}, "ends_in_HSE06": {"start": [{"atom": "H286", "bonds_angstrom": {"H287": 0.805}}, {"atom": "H287", "bonds_angstrom": {"H286": 0.805}}, {"atom": "N6", "bonds_angstrom": {"Al24": 1.892, "Al20": 1.898, "Al27": 1.898}, "bond_angles_degrees": [116.5, 117.2, 118.2]}], "end": [{"atom": "H286", "bonds_angstrom": {"N6": 1.024}}, {"atom": "H287", "bonds_angstrom": {"Al202": 1.912}}, {"atom": "N6", "bonds_angstrom": {"H286": 1.024, "Al24": 1.916, "Al27": 1.924, "Al20": 1.925}, "bond_angles_degrees": [104.1, 104.2, 106.2, 113.0, 113.7, 114.4]}]}, "near_atoms_in_HSE06_angstrom": {"start": {"H287": [0.0, 0.0, 0.0], "H286": [-0.1, -0.55, 0.58], "O219": [0.33, 1.63, -0.68], "N6": [-0.23, -0.78, 2.2], "Al179": [1.94, 1.57, -0.07], "O249": [-2.05, -1.46, -0.67], "O216": [1.29, -2.34, -0.36], "Al202": [-1.22, 2.4, -0.43], "O210": [2.85, 0.03, -0.55], "Al20": [-1.59, 0.52, 2.42], "Al24": [1.54, -0.22, 2.58], "O229": [-0.08, -1.27, -2.74], "N7": [-1.18, 2.23, 1.71], "N10": [1.97, 1.45, 1.83], "Al259": [2.76, -1.57, 0.19], "Al188": [-3.25, -0.12, -0.29], "O243": [-3.02, 1.71, -0.41], "Al27": [-0.66, -2.6, 2.55], "N15": [2.8, -1.49, 2.01], "O221": [-3.03, 0.03, -2.37], "O265": [-1.65, 2.71, -2.31], "N35": [-1.6, 0.46, 4.37], "N39": [1.5, -0.26, 4.46], "Al51": [-0.26, -0.76, 5.0], "N42": [-0.66, -2.54, 4.44]}, "top, those over 0.1 Å from the start": {}, "end, those over 0.1 Å from the start": {"H287": [-0.84, 0.47, -0.39], "H286": [-0.19, -0.84, 0.99], "N6": [-0.21, -0.8, 2.01]}}, "run_times": ["r²SCAN relaxation in our DFT code (285 atoms): 55 s on 16 vCPUs (AMD EPYC).", "r²SCAN single point with a search for lower states in our DFT code, 4 runs (284 to 286 atoms): 111 to 489 s each on 16 vCPUs (AMD EPYC, Intel Xeon).", "sketches of the reaction's routes from a model of springs: 3 s on 2 vCPUs (AMD EPYC).", "searches for saddles and their ends with a learned potential, and not DFT (286 atoms): 35 s on one shared H100.", "r²SCAN single point in our DFT code, 2 runs (286 atoms): 134 to 148 s each on 16 vCPUs (Intel Xeon).", "r²SCAN relaxation of a reaction's end in our DFT code, 6 runs (284 to 286 atoms): 160 to 810 s each on 16 vCPUs (AMD EPYC, Intel Xeon).", "r²SCAN elastic band in our DFT code (286 atoms): 1,515 s on 32 vCPUs (Intel Xeon).", "HSE06 relaxation in our DFT code (285 atoms): 322 s on 16 vCPUs (AMD EPYC).", "HSE06 single point with a search for lower states in our DFT code, 4 runs (284 to 286 atoms): 36 to 54 s each on one H200.", "HSE06 relaxation of a reaction's end in our DFT code, 4 runs (284 to 286 atoms): 20 to 56 s each on one H200.", "HSE06 elastic band in our DFT code (286 atoms): 135 s on one H200.", "HISS single point with a search for lower states in our DFT code, 4 runs (284 to 286 atoms): 51 to 65 s each on one H200.", "RPBE single point with a search for lower states in our DFT code, 4 runs (284 to 286 atoms): 128 to 201 s each on 16 vCPUs (AMD EPYC, Intel Xeon).", "r²SCAN+rVV10 single point with a search for lower states in our DFT code, 4 runs (284 to 286 atoms): 195 to 308 s each on 16 vCPUs (AMD EPYC, Intel Xeon).", "LC-ωPBE single point with a search for lower states in our DFT code, 4 runs (284 to 286 atoms): 64 to 88 s each on one H200.", "r²SCAN displacements of hydrogen in our DFT code, 2 runs (286 atoms): 547 to 627 s each on 16 vCPUs (AMD EPYC)."]}